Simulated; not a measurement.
{"material": "amorphous Ba₀.₇Ta₀.₃O₁.₄₅ on 4H-SiC", "family": "amorphous insulators on GaN and silicon carbide", "design": {"channel": "4H-SiC", "host": "Ba", "guest": "Ta", "share": 0.3, "nitrogen": 0}, "what": "one periodic stack of amorphous Ba₀.₇Ta₀.₃O₁.₄₅ and 4H-SiC(0001), with two interfaces", "formula": "Ba24Ta10C120H24O61Si120", "method": "Quenched from the melt with the learned potential PET-MAD, and partly relaxed in r²SCAN with the channel's inner planes held. The barriers use this stack's line-up, HSE06 edges for the channel, and dielectric-dependent PBE0 edges for the vibrating glass. The channel is two mirrored halves, whose backs are capped with hydrogen and face each other across a gap.", "check_against_measurements": {"summary": "Barriers for holes were compared with 18 photoemission values from three groups, mostly of simple oxides on GaN. A change of insulator within one group's values was 0.63 eV off, against 1.03 eV for predicting no change, but among the metal oxides alone it was hardly better than predicting no change. Barriers for electrons failed the same check (1.6 eV off, no better than no change), and oxynitrides, the interface's own dipole and the other properties are unchecked.", "properties": {"barrier for holes": {"bar": "missed, with an error in a change of 0.63 eV, where 0.5 was allowed and predicting no change gives 1.03", "least_change_taken_as_resolved": "0.65 eV"}}, "failed": {"barrier for electrons": "an error in a change of 1.63 eV, against a bar of 0.50 and 1.60 for predicting no change"}}, "known_limit": "Against 12 measured cases on GaN and SiC, ten of this method's conduction edges were within about 0.8 eV, as often high as low. MgO's was about 3 eV too low, and that of an oxide of Al and Ti 1.5 eV too high. So a change in the barrier for electrons between insulators was no better than predicting none.", "caveats": ["By our own rule, a cell is partly crystallised if its cations' strongest Bragg peak is over half a perfect crystal's. Glassy ones have 0.15 to 0.4 of it, and some lie between.", "The hybrid's gaps of these glasses can miss those of real films by about 2 eV either way. Silica's is 9.9 eV against a measured 8.9 (Afanas'ev and Stesmans, 2000), and MgO's barriers on GaN are 2.3 eV for holes and 0.1 for electrons, against a measured 1.2 and 2.8 (Supardan and colleagues, 2019)."], "quench_ps": 13.8, "partly_crystallised": false, "strongest_bragg_peak_of_the_cations": 0.374, "barriers_ev": {"electrons": -0.248, "holes": 2.222}, "r2scan_gap_at_one_k_point_ev": 1.12, "largest_force_left_ev_angstrom": 0.212, "structure_from_learned_potential": {"lattice_angstrom": [[9.228, 5.328, 0.0], [-9.228, 5.328, 0.0], [0.0, 0.0, 49.276]], "sites_fractional": [["Si", 0.0034, 0.5132, 0.5576], ["Si", 0.1653, 0.8363, 0.5568], ["Si", 0.997, 0.0021, 0.5559], ["Si", 0.1678, 0.3374, 0.5595], ["Si", 0.3321, 0.6692, 0.5576], ["Si", 0.3322, 0.1664, 0.5582], ["Si", 0.5045, 0.4965, 0.5587], ["Si", 0.6656, 0.8365, 0.5573], ["Si", 0.502, 0.002, 0.5584], ["Si", 0.672, 0.3353, 0.5567], ["Si", 0.8333, 0.6678, 0.5463], ["Si", 0.8314, 0.1652, 0.5566], ["C", 0.1685, 0.6716, 0.5432], ["C", 0.3347, 0.0014, 0.5446], ["C", 0.1664, 0.1692, 0.5446], ["C", 0.3369, 0.5014, 0.5454], ["C", 0.5003, 0.8353, 0.5443], ["C", 0.5017, 0.3321, 0.5443], ["C", 0.6652, 0.6684, 0.5441], ["C", 0.8309, 0.9997, 0.543], ["C", 0.6666, 0.1668, 0.5437], ["C", 0.8344, 0.5014, 0.5422], ["C", 0.9998, 0.8361, 0.5423], ["C", 0.0, 0.3383, 0.5456], ["Si", 0.1676, 0.6675, 0.5054], ["Si", 0.3344, 0.0004, 0.506], ["Si", 0.167, 0.1681, 0.5059], ["Si", 0.3334, 0.4994, 0.5064], ["Si", 0.4999, 0.8343, 0.5058], ["Si", 0.4993, 0.3323, 0.5059], ["Si", 0.6647, 0.6669, 0.5045], ["Si", 0.8325, 0.0004, 0.5051], ["Si", 0.6658, 0.1659, 0.5055], ["Si", 0.8336, 0.4989, 0.5039], ["Si", 0.0013, 0.8348, 0.5039], ["Si", 0.0006, 0.3344, 0.5063], ["C", 0.1667, 0.5, 0.4924], ["C", 0.3333, 0.8333, 0.4924], ["C", 0.1667, 1.0, 0.4924], ["C", 0.3333, 0.3333, 0.4924], ["C", 0.5, 0.6667, 0.4924], ["C", 0.5, 0.1667, 0.4924], ["C", 0.6667, 0.5, 0.4924], ["C", 0.8333, 0.8333, 0.4924], ["C", 0.6667, 1.0, 0.4924], ["C", 0.8333, 0.3333, 0.4924], ["C", 0.0, 0.6667, 0.4924], ["C", 0.0, 0.1667, 0.4924], ["Si", 0.1667, 0.5, 0.4539], ["Si", 0.3333, 0.8333, 0.4539], ["Si", 0.1667, 1.0, 0.4539], ["Si", 0.3333, 0.3333, 0.4539], ["Si", 0.5, 0.6667, 0.4539], ["Si", 0.5, 0.1667, 0.4539], ["Si", 0.6667, 0.5, 0.4539], ["Si", 0.8333, 0.8333, 0.4539], ["Si", 0.6667, 1.0, 0.4539], ["Si", 0.8333, 0.3333, 0.4539], ["Si", 0.0, 0.6667, 0.4539], ["Si", 0.0, 0.1667, 0.4539], ["C", 0.1667, 0.6667, 0.4411], ["C", 0.3333, 0.0, 0.4411], ["C", 0.1667, 0.1667, 0.4411], ["C", 0.3333, 0.5, 0.4411], ["C", 0.5, 0.8333, 0.4411], ["C", 0.5, 0.3333, 0.4411], ["C", 0.6667, 0.6667, 0.4411], ["C", 0.8333, 0.0, 0.4411], ["C", 0.6667, 0.1667, 0.4411], ["C", 0.8333, 0.5, 0.4411], ["C", 0.0, 0.8333, 0.4411], ["C", 0.0, 0.3333, 0.4411], ["Si", 0.1667, 0.6667, 0.4028], ["Si", 0.3333, 0.0, 0.4028], ["Si", 0.1667, 0.1667, 0.4028], ["Si", 0.3333, 0.5, 0.4028], ["Si", 0.5, 0.8333, 0.4028], ["Si", 0.5, 0.3333, 0.4028], ["Si", 0.6667, 0.6667, 0.4028], ["Si", 0.8333, 0.0, 0.4028], ["Si", 0.6667, 0.1667, 0.4028], ["Si", 0.8333, 0.5, 0.4028], ["Si", 0.0, 0.8333, 0.4028], ["Si", 0.0, 0.3333, 0.4028], ["C", 1.0, 0.5, 0.3902], ["C", 0.1667, 0.8333, 0.3902], ["C", 0.0, 0.0, 0.3902], ["C", 0.1667, 0.3333, 0.3902], ["C", 0.3333, 0.6667, 0.3902], ["C", 0.3333, 0.1667, 0.3902], ["C", 0.5, 0.5, 0.3902], ["C", 0.6667, 0.8333, 0.3902], ["C", 0.5, 1.0, 0.3902], ["C", 0.6667, 0.3333, 0.3902], ["C", 0.8333, 0.6667, 0.3902], ["C", 0.8333, 0.1667, 0.3902], ["Si", 1.0, 0.5, 0.3517], ["Si", 0.1667, 0.8333, 0.3517], ["Si", 0.0, 0.0, 0.3517], ["Si", 0.1667, 0.3333, 0.3517], ["Si", 0.3333, 0.6667, 0.3517], ["Si", 0.3333, 0.1667, 0.3517], ["Si", 0.5, 0.5, 0.3517], ["Si", 0.6667, 0.8333, 0.3517], ["Si", 0.5, 1.0, 0.3517], ["Si", 0.6667, 0.3333, 0.3517], ["Si", 0.8333, 0.6667, 0.3517], ["Si", 0.8333, 0.1667, 0.3517], ["C", 0.1667, 0.6667, 0.3389], ["C", 0.3333, 0.0, 0.3389], ["C", 0.1667, 0.1667, 0.3389], ["C", 0.3333, 0.5, 0.3389], ["C", 0.5, 0.8333, 0.3389], ["C", 0.5, 0.3333, 0.3389], ["C", 0.6667, 0.6667, 0.3389], ["C", 0.8333, 0.0, 0.3389], ["C", 0.6667, 0.1667, 0.3389], ["C", 0.8333, 0.5, 0.3389], ["C", 0.0, 0.8333, 0.3389], ["C", 0.0, 0.3333, 0.3389], ["H", 0.1667, 0.6667, 0.3172], ["H", 0.3333, 0.0, 0.3172], ["H", 0.1667, 0.1667, 0.3172], ["H", 0.3333, 0.5, 0.3172], ["H", 0.5, 0.8333, 0.3172], ["H", 0.5, 0.3333, 0.3172], ["H", 0.6667, 0.6667, 0.3172], ["H", 0.8333, 0.0, 0.3172], ["H", 0.6667, 0.1667, 0.3172], ["H", 0.8333, 0.5, 0.3172], ["H", 0.0, 0.8333, 0.3172], ["H", 0.0, 0.3333, 0.3172], ["Si", 0.0029, 0.5009, 0.0008], ["Si", 0.1628, 0.8305, 0.9994], ["Si", 0.0019, 0.0043, 0.9998], ["Si", 0.1672, 0.3353, 0.9998], ["Si", 0.3308, 0.6696, 0.9988], ["Si", 0.327, 0.1638, 0.9999], ["Si", 0.5005, 0.5042, 0.9987], ["Si", 0.6669, 0.8344, 0.9975], ["Si", 0.4999, 0.0076, 0.9981], ["Si", 0.6686, 0.3331, 0.0093], ["Si", 0.8255, 0.658, 0.9991], ["Si", 0.8386, 0.1712, 0.0005], ["C", 0.1653, 0.6676, 0.0133], ["C", 0.3303, 0.9995, 0.0121], ["C", 0.1672, 0.1694, 0.0135], ["C", 0.3336, 0.5025, 0.0121], ["C", 0.5003, 0.838, 0.011], ["C", 0.4994, 0.3326, 0.0121], ["C", 0.6654, 0.6679, 0.0125], ["C", 0.8332, 0.0014, 0.0121], ["C", 0.6689, 0.1662, 0.0138], ["C", 0.8359, 0.4997, 0.0141], ["C", 0.9955, 0.8312, 0.0116], ["C", 0.0026, 0.3358, 0.0136], ["Si", 0.167, 0.667, 0.0511], ["Si", 0.3322, 0.999, 0.0506], ["Si", 0.1664, 0.1669, 0.0512], ["Si", 0.3336, 0.5012, 0.0505], ["Si", 0.4999, 0.8339, 0.0499], ["Si", 0.4988, 0.3333, 0.0517], ["Si", 0.6663, 0.6679, 0.0505], ["Si", 0.8332, 0.9997, 0.0505], ["Si", 0.6671, 0.1652, 0.0521], ["Si", 0.835, 0.5011, 0.0524], ["Si", 0.9989, 0.8331, 0.0504], ["Si", 0.0012, 0.3338, 0.0513], ["C", 0.1667, 0.5, 0.0638], ["C", 0.3333, 0.8333, 0.0638], ["C", 0.1667, 1.0, 0.0638], ["C", 0.3333, 0.3333, 0.0638], ["C", 0.5, 0.6667, 0.0638], ["C", 0.5, 0.1667, 0.0638], ["C", 0.6667, 0.5, 0.0638], ["C", 0.8333, 0.8333, 0.0638], ["C", 0.6667, 1.0, 0.0638], ["C", 0.8333, 0.3333, 0.0638], ["C", 0.0, 0.6667, 0.0638], ["C", 0.0, 0.1667, 0.0638], ["Si", 0.1667, 0.5, 0.1022], ["Si", 0.3333, 0.8333, 0.1022], ["Si", 0.1667, 1.0, 0.1022], ["Si", 0.3333, 0.3333, 0.1022], ["Si", 0.5, 0.6667, 0.1022], ["Si", 0.5, 0.1667, 0.1022], ["Si", 0.6667, 0.5, 0.1022], ["Si", 0.8333, 0.8333, 0.1022], ["Si", 0.6667, 1.0, 0.1022], ["Si", 0.8333, 0.3333, 0.1022], ["Si", 0.0, 0.6667, 0.1022], ["Si", 0.0, 0.1667, 0.1022], ["C", 0.1667, 0.6667, 0.115], ["C", 0.3333, 0.0, 0.115], ["C", 0.1667, 0.1667, 0.115], ["C", 0.3333, 0.5, 0.115], ["C", 0.5, 0.8333, 0.115], ["C", 0.5, 0.3333, 0.115], ["C", 0.6667, 0.6667, 0.115], ["C", 0.8333, 0.0, 0.115], ["C", 0.6667, 0.1667, 0.115], ["C", 0.8333, 0.5, 0.115], ["C", 0.0, 0.8333, 0.115], ["C", 0.0, 0.3333, 0.115], ["Si", 0.1667, 0.6667, 0.1533], ["Si", 0.3333, 0.0, 0.1533], ["Si", 0.1667, 0.1667, 0.1533], ["Si", 0.3333, 0.5, 0.1533], ["Si", 0.5, 0.8333, 0.1533], ["Si", 0.5, 0.3333, 0.1533], ["Si", 0.6667, 0.6667, 0.1533], ["Si", 0.8333, 0.0, 0.1533], ["Si", 0.6667, 0.1667, 0.1533], ["Si", 0.8333, 0.5, 0.1533], ["Si", 0.0, 0.8333, 0.1533], ["Si", 0.0, 0.3333, 0.1533], ["C", 1.0, 0.5, 0.166], ["C", 0.1667, 0.8333, 0.166], ["C", 0.0, 0.0, 0.166], ["C", 0.1667, 0.3333, 0.166], ["C", 0.3333, 0.6667, 0.166], ["C", 0.3333, 0.1667, 0.166], ["C", 0.5, 0.5, 0.166], ["C", 0.6667, 0.8333, 0.166], ["C", 0.5, 1.0, 0.166], ["C", 0.6667, 0.3333, 0.166], ["C", 0.8333, 0.6667, 0.166], ["C", 0.8333, 0.1667, 0.166], ["Si", 1.0, 0.5, 0.2044], ["Si", 0.1667, 0.8333, 0.2044], ["Si", 0.0, 0.0, 0.2044], ["Si", 0.1667, 0.3333, 0.2044], ["Si", 0.3333, 0.6667, 0.2044], ["Si", 0.3333, 0.1667, 0.2044], ["Si", 0.5, 0.5, 0.2044], ["Si", 0.6667, 0.8333, 0.2044], ["Si", 0.5, 1.0, 0.2044], ["Si", 0.6667, 0.3333, 0.2044], ["Si", 0.8333, 0.6667, 0.2044], ["Si", 0.8333, 0.1667, 0.2044], ["C", 0.1667, 0.6667, 0.2172], ["C", 0.3333, 0.0, 0.2172], ["C", 0.1667, 0.1667, 0.2172], ["C", 0.3333, 0.5, 0.2172], ["C", 0.5, 0.8333, 0.2172], ["C", 0.5, 0.3333, 0.2172], ["C", 0.6667, 0.6667, 0.2172], ["C", 0.8333, 0.0, 0.2172], ["C", 0.6667, 0.1667, 0.2172], ["C", 0.8333, 0.5, 0.2172], ["C", 0.0, 0.8333, 0.2172], ["C", 0.0, 0.3333, 0.2172], ["H", 0.1667, 0.6667, 0.2389], ["H", 0.3333, 0.0, 0.2389], ["H", 0.1667, 0.1667, 0.2389], ["H", 0.3333, 0.5, 0.2389], ["H", 0.5, 0.8333, 0.2389], ["H", 0.5, 0.3333, 0.2389], ["H", 0.6667, 0.6667, 0.2389], ["H", 0.8333, 0.0, 0.2389], ["H", 0.6667, 0.1667, 0.2389], ["H", 0.8333, 0.5, 0.2389], ["H", 0.0, 0.8333, 0.2389], ["H", 0.0, 0.3333, 0.2389], ["Ba", 0.9366, 0.7349, 0.8644], ["O", 0.5506, 0.3935, 0.7559], ["O", 0.071, 0.2134, 0.6827], ["O", 0.6637, 0.7669, 0.7676], ["Ta", 0.2833, 0.1241, 0.8204], ["O", 0.3331, 0.3156, 0.9199], ["Ba", 0.429, 0.5934, 0.9254], ["O", 0.7642, 0.4112, 0.8283], ["O", 0.8471, 0.1934, 0.9679], ["Ba", 0.886, 0.9081, 0.7995], ["O", 0.1389, 0.5125, 0.9233], ["O", 0.3813, 0.5576, 0.7881], ["O", 0.534, 0.5014, 0.5911], ["O", 0.1869, 0.9878, 0.8478], ["O", 0.3543, 0.8184, 0.9198], ["O", 0.2445, 0.4868, 0.7194], ["Ta", 0.7039, 0.9563, 0.7466], ["Ba", 0.2688, 0.8162, 0.6254], ["O", 0.0347, 0.5374, 0.7802], ["Ba", 0.13, 0.1317, 0.6247], ["O", 0.8137, 0.3096, 0.9221], ["O", 0.6535, 0.9852, 0.7857], ["O", 0.0856, 0.618, 0.8449], ["O", 0.9243, 0.6861, 0.8097], ["Ba", 0.0716, 0.1507, 0.8733], ["O", 0.0876, 0.8884, 0.6524], ["O", 0.4405, 0.6825, 0.8724], ["O", 0.6347, 0.0651, 0.7275], ["Ba", 0.7805, 0.0777, 0.6813], ["Ta", 0.1769, 0.1764, 0.9398], ["Ta", 0.6781, 0.9938, 0.6175], ["O", 0.7043, 0.7452, 0.8921], ["O", 0.4985, 0.492, 0.9665], ["O", 0.0181, 0.2068, 0.9225], ["O", 0.3914, 0.4303, 0.6746], ["O", 0.7038, 0.3504, 0.5888], ["Ba", 0.3231, 0.851, 0.8686], ["Ba", 0.5348, 0.258, 0.6224], ["O", 0.8185, 0.1424, 0.5896], ["Ba", 0.6066, 0.4958, 0.8011], ["O", 0.3252, 0.6753, 0.5902], ["Ba", 0.963, 0.3629, 0.6202], ["Ba", 0.0628, 0.9537, 0.6975], ["O", 0.3311, 0.1653, 0.5912], ["O", 0.0032, 0.4986, 0.9675], ["O", 0.6216, 0.9757, 0.8714], ["Ta", 0.4912, 0.7647, 0.7896], ["O", 0.3724, 0.7991, 0.8129], ["Ba", 0.106, 0.3544, 0.7668], ["Ba", 0.2703, 0.5206, 0.8365], ["O", 0.0212, 0.0242, 0.9672], ["Ba", 0.4342, 0.5948, 0.624], ["O", 0.288, 0.2876, 0.8344], ["Ba", 0.703, 0.1481, 0.8277], ["Ba", 0.18, 0.8038, 0.7742], ["Ba", 0.8853, 0.8091, 0.9347], ["Ta", 0.6408, 0.8142, 0.8626], ["Ba", 0.8881, 0.7591, 0.6129], ["O", 0.5188, 0.0538, 0.9668], ["O", 0.3173, 0.1712, 0.9668], ["O", 0.1538, 0.3261, 0.9666], ["O", 0.1653, 0.3406, 0.5926], ["O", 0.6732, 0.8365, 0.9648], ["O", 0.7046, 0.1602, 0.6389], ["O", 0.9812, 0.9846, 0.5882], ["O", 0.6937, 0.8506, 0.7144], ["O", 0.3128, 0.6696, 0.9663], ["Ba", 0.6486, 0.005, 0.9301], ["O", 0.9008, 0.0761, 0.7516], ["O", 0.1847, 0.5254, 0.6604], ["Ta", 0.9572, 0.5148, 0.8162], ["O", 0.9833, 0.3431, 0.8201], ["O", 0.515, 0.0042, 0.5922], ["O", 0.059, 0.7198, 0.9121], ["O", 0.8531, 0.9361, 0.8512], ["Ta", 0.181, 0.7047, 0.9371], ["O", 0.1564, 0.8166, 0.9663], ["O", 0.1761, 0.0602, 0.7888], ["O", 0.243, 0.9211, 0.7254], ["O", 0.4669, 0.1592, 0.8119], ["O", 0.5299, 0.8663, 0.6426], ["O", 0.8063, 0.6145, 0.9678], ["O", 0.141, 0.8429, 0.5887], ["O", 0.1215, 0.0304, 0.9145], ["Ba", 0.3717, 0.8106, 0.7053], ["O", 0.8289, 0.987, 0.6369], ["Ta", 0.2157, 0.4094, 0.6843], ["Ta", 0.9767, 0.3439, 0.9401], ["Ba", 0.5307, 0.5692, 0.7285], ["O", 0.6616, 0.834, 0.591], ["O", 0.6024, 0.7441, 0.8246], ["Ba", 0.4766, 0.1429, 0.7543], ["Ba", 0.5754, 0.332, 0.9425], ["O", 0.4303, 0.7987, 0.7549], ["O", 0.9987, 0.5444, 0.5894]]}, "structure_after_r2scan": {"lattice_angstrom": [[9.228, 5.328, 0.0], [-9.228, 5.328, 0.0], [0.0, 0.0, 49.276]], "sites_fractional": [["Si", 0.0032, 0.5117, 0.5575], ["Si", 0.1654, 0.8353, 0.5563], ["Si", 0.9953, 0.9985, 0.5554], ["Si", 0.1674, 0.3343, 0.5593], ["Si", 0.3319, 0.6668, 0.557], ["Si", 0.333, 0.1654, 0.5577], ["Si", 0.5059, 0.4964, 0.5579], ["Si", 0.6647, 0.8346, 0.5563], ["Si", 0.501, 0.9996, 0.558], ["Si", 0.6711, 0.3339, 0.5567], ["Si", 0.8329, 0.6663, 0.5461], ["Si", 0.8299, 0.1625, 0.5565], ["C", 0.1683, 0.67, 0.5432], ["C", 0.3347, 0.0003, 0.5444], ["C", 0.1658, 0.1669, 0.5446], ["C", 0.3363, 0.4993, 0.5453], ["C", 0.4991, 0.8334, 0.5438], ["C", 0.5017, 0.3311, 0.544], ["C", 0.6657, 0.6678, 0.5434], ["C", 0.8306, 0.9989, 0.5427], ["C", 0.666, 0.1655, 0.5438], ["C", 0.834, 0.5001, 0.5423], ["C", 0.9996, 0.8341, 0.5419], ["C", 0.9993, 0.3363, 0.5459], ["Si", 0.1675, 0.6672, 0.5053], ["Si", 0.3345, 0.0, 0.5058], ["Si", 0.1668, 0.1677, 0.5059], ["Si", 0.3334, 0.4989, 0.5063], ["Si", 0.4997, 0.8341, 0.5056], ["Si", 0.4993, 0.332, 0.5057], ["Si", 0.6651, 0.6669, 0.5042], ["Si", 0.8324, 0.0003, 0.505], ["Si", 0.6656, 0.1657, 0.5056], ["Si", 0.8336, 0.4987, 0.5039], ["Si", 0.001, 0.8342, 0.5037], ["Si", 0.0005, 0.3341, 0.5064], ["C", 0.1667, 0.5, 0.4924], ["C", 0.3333, 0.8333, 0.4924], ["C", 0.1667, 1.0, 0.4924], ["C", 0.3333, 0.3333, 0.4924], ["C", 0.5, 0.6667, 0.4924], ["C", 0.5, 0.1667, 0.4924], ["C", 0.6667, 0.5, 0.4924], ["C", 0.8333, 0.8333, 0.4924], ["C", 0.6667, 1.0, 0.4924], ["C", 0.8333, 0.3333, 0.4924], ["C", 0.0, 0.6667, 0.4924], ["C", 0.0, 0.1667, 0.4924], ["Si", 0.1667, 0.5, 0.4539], ["Si", 0.3333, 0.8333, 0.4539], ["Si", 0.1667, 1.0, 0.4539], ["Si", 0.3333, 0.3333, 0.4539], ["Si", 0.5, 0.6667, 0.4539], ["Si", 0.5, 0.1667, 0.4539], ["Si", 0.6667, 0.5, 0.4539], ["Si", 0.8333, 0.8333, 0.4539], ["Si", 0.6667, 1.0, 0.4539], ["Si", 0.8333, 0.3333, 0.4539], ["Si", 0.0, 0.6667, 0.4539], ["Si", 0.0, 0.1667, 0.4539], ["C", 0.1667, 0.6667, 0.4411], ["C", 0.3333, 0.0, 0.4411], ["C", 0.1667, 0.1667, 0.4411], ["C", 0.3333, 0.5, 0.4411], ["C", 0.5, 0.8333, 0.4411], ["C", 0.5, 0.3333, 0.4411], ["C", 0.6667, 0.6667, 0.4411], ["C", 0.8333, 0.0, 0.4411], ["C", 0.6667, 0.1667, 0.4411], ["C", 0.8333, 0.5, 0.4411], ["C", 0.0, 0.8333, 0.4411], ["C", 0.0, 0.3333, 0.4411], ["Si", 0.1667, 0.6667, 0.4028], ["Si", 0.3333, 0.0, 0.4028], ["Si", 0.1667, 0.1667, 0.4028], ["Si", 0.3333, 0.5, 0.4028], ["Si", 0.5, 0.8333, 0.4028], ["Si", 0.5, 0.3333, 0.4028], ["Si", 0.6667, 0.6667, 0.4028], ["Si", 0.8333, 0.0, 0.4028], ["Si", 0.6667, 0.1667, 0.4028], ["Si", 0.8333, 0.5, 0.4028], ["Si", 0.0, 0.8333, 0.4028], ["Si", 0.0, 0.3333, 0.4028], ["C", 1.0, 0.5, 0.3902], ["C", 0.1667, 0.8333, 0.3902], ["C", 0.0, 0.0, 0.3902], ["C", 0.1667, 0.3333, 0.3902], ["C", 0.3333, 0.6667, 0.3902], ["C", 0.3333, 0.1667, 0.3902], ["C", 0.5, 0.5, 0.3902], ["C", 0.6667, 0.8333, 0.3902], ["C", 0.5, 1.0, 0.3902], ["C", 0.6667, 0.3333, 0.3902], ["C", 0.8333, 0.6667, 0.3902], ["C", 0.8333, 0.1667, 0.3902], ["Si", 1.0, 0.5, 0.3517], ["Si", 0.1667, 0.8333, 0.3517], ["Si", 0.0, 0.0, 0.3517], ["Si", 0.1667, 0.3333, 0.3517], ["Si", 0.3333, 0.6667, 0.3517], ["Si", 0.3333, 0.1667, 0.3517], ["Si", 0.5, 0.5, 0.3517], ["Si", 0.6667, 0.8333, 0.3517], ["Si", 0.5, 1.0, 0.3517], ["Si", 0.6667, 0.3333, 0.3517], ["Si", 0.8333, 0.6667, 0.3517], ["Si", 0.8333, 0.1667, 0.3517], ["C", 0.1667, 0.6667, 0.3389], ["C", 0.3333, 0.0, 0.3389], ["C", 0.1667, 0.1667, 0.3389], ["C", 0.3333, 0.5, 0.3389], ["C", 0.5, 0.8333, 0.3389], ["C", 0.5, 0.3333, 0.3389], ["C", 0.6667, 0.6667, 0.3389], ["C", 0.8333, 0.0, 0.3389], ["C", 0.6667, 0.1667, 0.3389], ["C", 0.8333, 0.5, 0.3389], ["C", 0.0, 0.8333, 0.3389], ["C", 0.0, 0.3333, 0.3389], ["H", 0.1667, 0.6667, 0.3172], ["H", 0.3333, 0.0, 0.3172], ["H", 0.1667, 0.1667, 0.3172], ["H", 0.3333, 0.5, 0.3172], ["H", 0.5, 0.8333, 0.3172], ["H", 0.5, 0.3333, 0.3172], ["H", 0.6667, 0.6667, 0.3172], ["H", 0.8333, 0.0, 0.3172], ["H", 0.6667, 0.1667, 0.3172], ["H", 0.8333, 0.5, 0.3172], ["H", 0.0, 0.8333, 0.3172], ["H", 0.0, 0.3333, 0.3172], ["Si", 0.0025, 0.4989, 0.0003], ["Si", 0.1626, 0.8289, 0.9992], ["Si", 0.0011, 0.0018, 0.9996], ["Si", 0.1666, 0.3329, 0.9994], ["Si", 0.3309, 0.6678, 0.9987], ["Si", 0.3269, 0.1619, 0.9999], ["Si", 0.5006, 0.5022, 0.9987], ["Si", 0.6664, 0.8324, 0.9973], ["Si", 0.4993, 0.006, 0.9982], ["Si", 0.6685, 0.332, 0.0092], ["Si", 0.8256, 0.6567, 0.9991], ["Si", 0.8377, 0.1692, 0.0004], ["C", 0.1652, 0.666, 0.013], ["C", 0.3298, 0.9977, 0.012], ["C", 0.1664, 0.1676, 0.0132], ["C", 0.3332, 0.5006, 0.0117], ["C", 0.5001, 0.8362, 0.0107], ["C", 0.4987, 0.331, 0.0121], ["C", 0.6652, 0.6664, 0.0123], ["C", 0.8327, 0.9996, 0.0118], ["C", 0.6684, 0.165, 0.0135], ["C", 0.8361, 0.4984, 0.0139], ["C", 0.9958, 0.8299, 0.0113], ["C", 0.0021, 0.334, 0.0131], ["Si", 0.1668, 0.6665, 0.0509], ["Si", 0.3319, 0.9985, 0.0505], ["Si", 0.1662, 0.1665, 0.0511], ["Si", 0.3334, 0.5008, 0.0503], ["Si", 0.4998, 0.8336, 0.0498], ["Si", 0.4988, 0.333, 0.0517], ["Si", 0.6663, 0.6677, 0.0504], ["Si", 0.8332, 0.9995, 0.0504], ["Si", 0.6671, 0.1652, 0.0521], ["Si", 0.835, 0.5007, 0.0523], ["Si", 0.9988, 0.8329, 0.0502], ["Si", 0.0012, 0.3336, 0.0511], ["C", 0.1667, 0.5, 0.0638], ["C", 0.3333, 0.8333, 0.0638], ["C", 0.1667, 1.0, 0.0638], ["C", 0.3333, 0.3333, 0.0638], ["C", 0.5, 0.6667, 0.0638], ["C", 0.5, 0.1667, 0.0638], ["C", 0.6667, 0.5, 0.0638], ["C", 0.8333, 0.8333, 0.0638], ["C", 0.6667, 1.0, 0.0638], ["C", 0.8333, 0.3333, 0.0638], ["C", 0.0, 0.6667, 0.0638], ["C", 0.0, 0.1667, 0.0638], ["Si", 0.1667, 0.5, 0.1022], ["Si", 0.3333, 0.8333, 0.1022], ["Si", 0.1667, 1.0, 0.1022], ["Si", 0.3333, 0.3333, 0.1022], ["Si", 0.5, 0.6667, 0.1022], ["Si", 0.5, 0.1667, 0.1022], ["Si", 0.6667, 0.5, 0.1022], ["Si", 0.8333, 0.8333, 0.1022], ["Si", 0.6667, 1.0, 0.1022], ["Si", 0.8333, 0.3333, 0.1022], ["Si", 0.0, 0.6667, 0.1022], ["Si", 0.0, 0.1667, 0.1022], ["C", 0.1667, 0.6667, 0.115], ["C", 0.3333, 0.0, 0.115], ["C", 0.1667, 0.1667, 0.115], ["C", 0.3333, 0.5, 0.115], ["C", 0.5, 0.8333, 0.115], ["C", 0.5, 0.3333, 0.115], ["C", 0.6667, 0.6667, 0.115], ["C", 0.8333, 0.0, 0.115], ["C", 0.6667, 0.1667, 0.115], ["C", 0.8333, 0.5, 0.115], ["C", 0.0, 0.8333, 0.115], ["C", 0.0, 0.3333, 0.115], ["Si", 0.1667, 0.6667, 0.1533], ["Si", 0.3333, 0.0, 0.1533], ["Si", 0.1667, 0.1667, 0.1533], ["Si", 0.3333, 0.5, 0.1533], ["Si", 0.5, 0.8333, 0.1533], ["Si", 0.5, 0.3333, 0.1533], ["Si", 0.6667, 0.6667, 0.1533], ["Si", 0.8333, 0.0, 0.1533], ["Si", 0.6667, 0.1667, 0.1533], ["Si", 0.8333, 0.5, 0.1533], ["Si", 0.0, 0.8333, 0.1533], ["Si", 0.0, 0.3333, 0.1533], ["C", 1.0, 0.5, 0.166], ["C", 0.1667, 0.8333, 0.166], ["C", 0.0, 0.0, 0.166], ["C", 0.1667, 0.3333, 0.166], ["C", 0.3333, 0.6667, 0.166], ["C", 0.3333, 0.1667, 0.166], ["C", 0.5, 0.5, 0.166], ["C", 0.6667, 0.8333, 0.166], ["C", 0.5, 1.0, 0.166], ["C", 0.6667, 0.3333, 0.166], ["C", 0.8333, 0.6667, 0.166], ["C", 0.8333, 0.1667, 0.166], ["Si", 1.0, 0.5, 0.2044], ["Si", 0.1667, 0.8333, 0.2044], ["Si", 0.0, 0.0, 0.2044], ["Si", 0.1667, 0.3333, 0.2044], ["Si", 0.3333, 0.6667, 0.2044], ["Si", 0.3333, 0.1667, 0.2044], ["Si", 0.5, 0.5, 0.2044], ["Si", 0.6667, 0.8333, 0.2044], ["Si", 0.5, 1.0, 0.2044], ["Si", 0.6667, 0.3333, 0.2044], ["Si", 0.8333, 0.6667, 0.2044], ["Si", 0.8333, 0.1667, 0.2044], ["C", 0.1667, 0.6667, 0.2172], ["C", 0.3333, 0.0, 0.2172], ["C", 0.1667, 0.1667, 0.2172], ["C", 0.3333, 0.5, 0.2172], ["C", 0.5, 0.8333, 0.2172], ["C", 0.5, 0.3333, 0.2172], ["C", 0.6667, 0.6667, 0.2172], ["C", 0.8333, 0.0, 0.2172], ["C", 0.6667, 0.1667, 0.2172], ["C", 0.8333, 0.5, 0.2172], ["C", 0.0, 0.8333, 0.2172], ["C", 0.0, 0.3333, 0.2172], ["H", 0.1667, 0.6667, 0.2389], ["H", 0.3333, 0.0, 0.2389], ["H", 0.1667, 0.1667, 0.2389], ["H", 0.3333, 0.5, 0.2389], ["H", 0.5, 0.8333, 0.2389], ["H", 0.5, 0.3333, 0.2389], ["H", 0.6667, 0.6667, 0.2389], ["H", 0.8333, 0.0, 0.2389], ["H", 0.6667, 0.1667, 0.2389], ["H", 0.8333, 0.5, 0.2389], ["H", 0.0, 0.8333, 0.2389], ["H", 0.0, 0.3333, 0.2389], ["Ba", 0.9403, 0.6828, 0.8653], ["O", 0.5572, 0.3334, 0.7557], ["O", 0.0766, 0.1747, 0.6804], ["O", 0.6793, 0.7176, 0.7662], ["Ta", 0.2863, 0.0667, 0.8196], ["O", 0.3312, 0.304, 0.9189], ["Ba", 0.4223, 0.5784, 0.9267], ["O", 0.7704, 0.3503, 0.825], ["O", 0.8451, 0.1885, 0.9674], ["Ba", 0.8953, 0.8535, 0.7997], ["O", 0.1382, 0.5045, 0.9229], ["O", 0.3974, 0.507, 0.7858], ["O", 0.5408, 0.5045, 0.5901], ["O", 0.1846, 0.938, 0.8476], ["O", 0.3489, 0.8051, 0.9186], ["O", 0.2582, 0.4315, 0.7194], ["Ta", 0.7213, 0.9036, 0.7448], ["Ba", 0.2583, 0.799, 0.6242], ["O", 0.0382, 0.4806, 0.7784], ["Ba", 0.1272, 0.1125, 0.6233], ["O", 0.8149, 0.3028, 0.9211], ["O", 0.6606, 0.9341, 0.7833], ["O", 0.0923, 0.5685, 0.8436], ["O", 0.9268, 0.6288, 0.8075], ["Ba", 0.0778, 0.1163, 0.8725], ["O", 0.0684, 0.8554, 0.6513], ["O", 0.4449, 0.6411, 0.8712], ["O", 0.6474, 0.0114, 0.7265], ["Ba", 0.7887, 0.0522, 0.6799], ["Ta", 0.1763, 0.1689, 0.9401], ["Ta", 0.6715, 0.9816, 0.6168], ["O", 0.7098, 0.687, 0.8891], ["O", 0.4999, 0.488, 0.9665], ["O", 0.0189, 0.1993, 0.9212], ["O", 0.3956, 0.3864, 0.6704], ["O", 0.7027, 0.3482, 0.5889], ["Ba", 0.3325, 0.8083, 0.8669], ["Ba", 0.5335, 0.2457, 0.6226], ["O", 0.8147, 0.1363, 0.5896], ["Ba", 0.6103, 0.4381, 0.8013], ["O", 0.3243, 0.6687, 0.5897], ["Ba", 0.9625, 0.3551, 0.6192], ["Ba", 0.0529, 0.9054, 0.6974], ["O", 0.3349, 0.1653, 0.5907], ["O", 0.0061, 0.4956, 0.9667], ["O", 0.6287, 0.9294, 0.8711], ["Ta", 0.5005, 0.7145, 0.7872], ["O", 0.3738, 0.7443, 0.8089], ["Ba", 0.1199, 0.301, 0.768], ["Ba", 0.2821, 0.4761, 0.8351], ["O", 0.0188, 0.019, 0.9667], ["Ba", 0.4246, 0.5761, 0.6227], ["O", 0.2896, 0.236, 0.8294], ["Ba", 0.7186, 0.0935, 0.8266], ["Ba", 0.1841, 0.7451, 0.7703], ["Ba", 0.882, 0.8006, 0.9346], ["Ta", 0.6478, 0.7675, 0.8619], ["Ba", 0.8771, 0.7403, 0.6109], ["O", 0.5174, 0.0508, 0.9665], ["O", 0.3178, 0.1679, 0.9667], ["O", 0.1532, 0.3216, 0.9658], ["O", 0.1652, 0.3339, 0.5926], ["O", 0.6719, 0.8326, 0.9643], ["O", 0.706, 0.1476, 0.6395], ["O", 0.9743, 0.9732, 0.5874], ["O", 0.7183, 0.8042, 0.7124], ["O", 0.314, 0.6664, 0.966], ["Ba", 0.6419, 0.9969, 0.931], ["O", 0.9175, 0.0243, 0.7504], ["O", 0.1924, 0.4941, 0.6629], ["Ta", 0.9649, 0.464, 0.8147], ["O", 0.9992, 0.2954, 0.8187], ["O", 0.5129, 0.9989, 0.5919], ["O", 0.0501, 0.7017, 0.9128], ["O", 0.8575, 0.8958, 0.8502], ["Ta", 0.1785, 0.6956, 0.9378], ["O", 0.1568, 0.8137, 0.9659], ["O", 0.1863, 0.9936, 0.7874], ["O", 0.2509, 0.869, 0.7224], ["O", 0.4706, 0.0981, 0.8137], ["O", 0.5229, 0.8516, 0.642], ["O", 0.8082, 0.6128, 0.9677], ["O", 0.1421, 0.8433, 0.5883], ["O", 0.1219, 0.0195, 0.9153], ["Ba", 0.3848, 0.7666, 0.7015], ["O", 0.8213, 0.9675, 0.635], ["Ta", 0.2253, 0.3675, 0.6835], ["Ta", 0.9763, 0.3347, 0.9397], ["Ba", 0.5385, 0.5166, 0.7294], ["O", 0.6574, 0.8291, 0.5898], ["O", 0.609, 0.6981, 0.8238], ["Ba", 0.4889, 0.0822, 0.7553], ["Ba", 0.5775, 0.3278, 0.9435], ["O", 0.4427, 0.7402, 0.7518], ["O", 0.0001, 0.5427, 0.5896]]}, "definitions": "The barrier for holes is the channel's valence edge less the insulator's, and that for electrons is the insulator's conduction edge less the channel's. By our own rule, the glass's valence edge passes over one filled level for every 20 anions, which in oxides usually puts it 0.2 to 0.7 eV under the highest, and with nitrogen can put it further. Its conduction edge passes over up to as many empty levels that are spread over fewer than ten atoms.", "run_times": ["r²SCAN and HSE06 on the channel's crystal (8 atoms): 8 s on 16 vCPUs (Intel Xeon).", "melt, quench and vibrations of the glass with PET-MAD, 6 runs (98 atoms): 1,213 to 2,174 s each on 4 vCPUs (AMD EPYC, Intel Xeon).", "r²SCAN relaxation of the glass in the DFT code, 6 runs (98 atoms): 298 to 1,382 s each on 16 vCPUs (Intel Xeon).", "levels of the glass in the DFT code, once with HSE06 and twice with dielectric-dependent PBE0, 6 runs (98 atoms): 363 to 659 s each on 16 vCPUs (AMD EPYC, Intel Xeon).", "melt and quench of the insulator on the channel with PET-MAD, 10 runs (263 atoms): 556 to 2,105 s each on 16 vCPUs (AMD EPYC, Intel Xeon).", "r²SCAN relaxation of the stack in the DFT code, 10 runs (359 atoms): 225 to 705 s each on 16 vCPUs (Intel Xeon)."]}